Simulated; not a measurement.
{"formula": "Fe2NiPt4Cu", "space_group": "P4mm", "property": "Bader charges", "method": {"name": "r²SCAN, with Bader's analysis of the density", "program": "our DFT code", "known_error": "In our tests on over 100 crystals, our DFT code's and VASP's mean charges of an element differed by 0.01 e in the median, and by about 0.3 e at most, in perchlorates, where our DFT code's match a calculation with all the electrons."}, "notes": ["Sites are numbered by element in the order of the structure's list, and are given only where an element's atoms differ by 0.05 e or more.", "A Bader charge is not an oxidation state: in a salt it's usually smaller, and in an alloy it also counts how the atoms share the space.", "Our own script averages the atoms' charges, and gives any maximum of the density on a bond between two like atoms of a non-metal or metalloid to those atoms.", "Electrons between the atoms, as in an electride, count as an atom's unless the density has a maximum there.", "The values leave out spin–orbit coupling.", "The remaining notes are on the crystal's structure and ground state.", "r²SCAN puts the magnetic metals Cr, Fe and Co too low in energy beside many of their compounds, so one that has been made can seem unstable, most of all where that element is among its competing phases.", "r²SCAN can give a metal moments that are too large, or that the real one lacks, and can choose the wrong order."], "structure": {"cell": {"a": 2.732, "c": 14.584}, "sites": [["Fe", "1a", 0, 0, 0], ["Fe", "1a", 0, 0, 0.2555], ["Ni", "1a", 0, 0, 0.5064], ["Pt", "1b", 0.5, 0.5, 0.1281], ["Pt", "1b", 0.5, 0.5, 0.3826], ["Pt", "1b", 0.5, 0.5, 0.6256], ["Pt", "1b", 0.5, 0.5, 0.8756], ["Cu", "1a", 0, 0, 0.7496]], "relaxed_in": "r²SCAN", "starting_structure": "a calculated one from the Materials Project"}, "values": {"mean_charges_e": {"Fe": 0.8, "Ni": 0.45, "Pt": -0.6, "Cu": 0.37}, "charges_of_unlike_sites_e": {"Pt1": -0.78, "Pt2": -0.61, "Pt3": -0.43, "Pt4": -0.6}, "mean_basin_volumes_Å3": {"Fe": 9.9, "Ni": 9.9, "Pt": 17.2, "Cu": 10.3}}, "ground_state": {"method": "r²SCAN", "program": "our DFT code", "energy_above_hull_meV_per_atom": 64, "magnetic_order": "ferromagnetic"}, "run_times": {"this_property": ["Our DFT code, r²SCAN single point with Bader charges (8 atoms, 784 k-points, spin-polarised): 3.4 min on 4 vCPUs (AMD EPYC)."]}}